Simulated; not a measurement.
{"formula": "Pt2Te3", "space_group": "R-3c", "property": "electric field gradients and quadrupole couplings", "method": {"name": "r²SCAN+rVV10", "program": "dft", "known_error": "These runs use's own PAW data, which differ from the ground state's."}, "notes": ["The gradients are for atoms at rest. Vzz is the tensor's principal value of largest size.", "Spin–orbit coupling is left out, which can move the gradients at and beside Pt and Te. In our tests it moved some heavy elements' by next to nothing, and Bi's in Bi₂Se₃ by over half.", "We haven't compared a gradient at Pt with measurement, so the known error doesn't cover it."], "caution": "Some of these results are doubtful; see the notes after them.", "values": {"sites": {"Pt": {"Vzz_1e21_V_per_m2": 2.7, "asymmetry": 0.0, "Vzz_axis": "along c"}, "Te": {"Vzz_1e21_V_per_m2": -24.2, "asymmetry": 0.02}}}, "structure": {"cell": {"a": 6.903, "c": 17.975}, "sites": [["Pt", "12c", 0, 0, 0.1496], ["Te", "18e", 0.2999, 0, 0.25]], "relaxed_in": "r²SCAN+rVV10", "starting_structure": "a calculated one from the Alexandria database"}, "ground_state": {"method": "r²SCAN+rVV10", "program": "dft", "energy_above_hull_meV_per_atom": 123, "magnetic_order": "none"}, "notes_on_the_results": {"notes": ["By Löwdin's projections in the DFT code, Pt's d orbitals hold 9.00 electrons, and dxy + dx²−y² − (dxz + dyz)/2 − dz² is −0.03, with z along the axis of Vzz. These counts move charge from anions to cations, so they compare only between sites with like neighbours, and to about 0.03 electron. A positive imbalance makes Vzz more positive, but uneven p orbitals, which aren't counted, often outweigh it.", "The gradient at Pt is what is left of large parts that cancel.", "At Te, a coarser mesh of k-points may change the gradient by up to a quarter, or by 0.04 × 10²¹ V/m² where it is small.", "The remaining notes are on the crystal's structure and ground state.", "The crystal lies 123 meV per atom above another structure of this formula, a measured one (COD 8104023) in space group R-3m."]}, "run_times": {"this_property": ["r²SCAN+rVV10 single point with electric field gradients (10 atoms, 12×12×12 k-mesh): 98 s on 4 vCPUs (Intel Xeon).", "r²SCAN+rVV10 single point with electric field gradients on a coarser k-mesh as a check (10 atoms, 9×9×9 k-mesh): 92 s on 4 vCPUs (Intel Xeon).", "r²SCAN+rVV10 single point (10 atoms, 7×7×7 k-mesh): 29 s on 4 vCPUs (AMD EPYC).", "Together these used 15 vCPU-minutes."]}}